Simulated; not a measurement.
{"formula": "FeHfF6", "space_group": "P-1", "property": "magnetic ground state among collinear orders", "method": {"name": "r²SCAN+U (U = 2.5 eV on Fe)", "program": "dft", "known_error": "On oxides and halides with a U in our tests, it told rightly whether a magnet has a net moment or is an antiferromagnet in 158 of 184, missed measured ordered moments by 0.3 μB on average, and gave an order to 10 of 11 that really have none. Its competing phases and elements may have used any of our builds. Put on one zero, their energies agreed within 0.13 meV per atom in nine of ten, but about one magnetic run in fifty ended in another state."}, "notes": ["The moments are spins alone, and a site's is that within a sphere whose radius is about 0.4 of its atom's shortest bond.", "The values with spin–orbit coupling rest on a further run, with no atom moved and the spins started along c. All the others leave it out.", "In our tests on five chlorides and bromides, the gap in r²SCAN with a U was up to 1.5 eV too narrow. We have tested no fluoride, whose gap may be several eV too narrow."], "caution": "Some of these results are doubtful; see the notes after them.", "values": {"magnetic_order": "antiferromagnetic", "kind_of_order_is_decided_in_this_method": true, "net_moment_μB_per_formula_unit": 0.0, "site_moments_μB": {"Fe": [3.49, -3.49]}, "with_spin_orbit": {"sizes_of_spin_moments_μB": {"Fe": 3.49}}, "without_it_on_the_same_k_points": {"sizes_of_spin_moments_μB": {"Fe": 3.49}}, "list_of_orders": [{"order": "the ground state's order (spins opposed in none of the Fe–Fe pairs at 5.38 Å, all at 5.46 Å, none at 5.66 Å, none at 5.70 Å and all at 5.74 Å)", "energy_meV_per_magnetic_atom": -0.8}, {"order": "spins opposed in none of the Fe–Fe pairs at 5.38 Å, none at 5.46 Å, all at 5.66 Å, all at 5.70 Å and all at 5.74 Å", "energy_meV_per_magnetic_atom": -0.8}, {"order": "spins opposed in all of the Fe–Fe pairs at 5.38 Å, half at 5.46 Å, all at 5.66 Å, none at 5.70 Å and none at 5.74 Å", "energy_meV_per_magnetic_atom": -0.8}, {"order": "spins opposed in all of the Fe–Fe pairs at 5.38 Å, half at 5.46 Å, none at 5.66 Å, all at 5.70 Å and none at 5.74 Å", "energy_meV_per_magnetic_atom": -0.8}, {"order": "parallel spins", "energy_meV_per_magnetic_atom": 0}]}, "structure": {"cell": {"a": 5.382, "b": 5.456, "c": 5.663, "alpha": 62.07, "beta": 62.1, "gamma": 60.62}, "sites": [["Fe", "1a", 0, 0, 0], ["Hf", "1h", 0.5, 0.5, 0.5], ["F", "2i", 0.1576, 0.3515, 0.745], ["F", "2i", 0.2494, 0.837, 0.2554], ["F", "2i", 0.3538, 0.7474, 0.7413]], "relaxed_in": "r²SCAN+U (U = 2.5 eV on Fe)", "starting_structure": "a calculated one from the Open Quantum Materials Database"}, "ground_state": {"method": "r²SCAN+U", "program": "dft", "energy_above_hull_meV_per_atom": 15}, "notes_on_the_results": {"notes": ["By their coarse meshes of k-points, the list's energies can be several meV off.", "The lowest orders that were compared lie within 1 meV per magnetic atom of each other, so in this method the crystal would order only below about 10 K, if at all, unless other pairs of spins couple more strongly.", "The crystal's relaxation moved far from the starting structure.", "Spins are parallel out to 5.38 Å, and opposed in all of the Fe–Fe pairs at 5.46 Å and in none at 5.66 Å. The spins form alternating (010) layers, 4.5 Å apart.", "This is the lowest state found from 13 collinear starts. The list's distances and energies, per Fe, are from rougher runs with fewer k-points, on the structure relaxed from parallel spins. With the full k-points, and relaxed only where that promised a gain, this state lies 0.8 meV per Fe below parallel spins. Relaxing this order promised next to no gain, so its structure is the one to which the parallel start relaxed. The list leaves out further states, from −0.1 up.", "The electrons with a U may settle in several states, and this is the lowest that a search found in this cell."]}}